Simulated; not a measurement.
{"formula": "Sc2InGe", "space_group": "P2_1/m", "property": "electric field gradients and quadrupole couplings", "method": {"name": "r²SCAN", "program": "dft", "known_error": "In our tests on 74 crystals, 83 quadrupole couplings of various elements lay typically 10% from the measured ones, and within 25% four times in five, though small ones can be far off."}, "notes": ["The gradients are for atoms at rest. Vzz is the tensor's principal value of largest size. A coupling is the size of eQVzz/h, for the isotope's tabulated quadrupole moment Q (Stone, IAEA, INDC(NDS)-0833, 2021). A site's number counts its element's sites in the structure's order.", "Spin–orbit coupling is left out, which can move the gradients at and beside In. In our tests it moved some heavy elements' by next to nothing, and Bi's in Bi₂Se₃ by over half."], "caution": "Some of these results are doubtful; see the notes after them.", "values": {"sites": {"Sc1": {"Vzz_1e21_V_per_m2": 0.69, "asymmetry": 0.64, "isotope": "45Sc", "quadrupole_coupling_size_MHz": 3.68, "highest_NQR_line_MHz": 0.754}, "Sc2": {"Vzz_1e21_V_per_m2": 1.02, "asymmetry": 0.58, "isotope": "45Sc", "quadrupole_coupling_size_MHz": 5.42, "highest_NQR_line_MHz": 1.12}, "In": {"Vzz_1e21_V_per_m2": -13.8, "asymmetry": 0.74, "Vzz_axis": "at 81° to its shortest bond (to Ge)", "isotope": "115In", "quadrupole_coupling_size_MHz": 257, "highest_NQR_line_MHz": 40.8}, "Ge": {"Vzz_1e21_V_per_m2": 5.71, "asymmetry": 0.31, "isotope": "73Ge", "quadrupole_coupling_size_MHz": 27.0, "highest_NQR_line_MHz": 4.47}}}, "structure": {"cell": {"a": 5.71, "b": 3.911, "c": 8.118, "beta": 107.33}, "sites": [["Sc", "2e", 0.1714, 0.25, 0.4147], ["Sc", "2e", 0.7244, 0.25, 0.9422], ["In", "2e", 0.607, 0.25, 0.2998], ["Ge", "2e", 0.1219, 0.25, 0.8002]], "relaxed_in": "r²SCAN", "starting_structure": "a guess, made by putting other elements into a known structure and scaling its cell"}, "ground_state": {"method": "r²SCAN", "program": "dft", "energy_above_hull_meV_per_atom": 87, "magnetic_order": "none"}, "notes_on_the_results": {"notes": ["By Löwdin's projections, In's p orbital along the axis of Vzz holds 1.03 electrons, and the two across it 0.76 each on average. These counts move charge from anions to cations, so they compare only between sites with like neighbours, and to about 0.03 electron. In our tests such counts followed large changes of a gradient, but not always those of about 10%.", "At Sc1, Sc2 and Ge, a coarser mesh of k-points may change the gradient by up to a quarter, or by 0.04 × 10²¹ V/m² where it is small."]}, "run_times": {"this_property": ["r²SCAN single point with electric field gradients, 2 runs (8 atoms): 18 s (1,056 k-points) and 25 s (2,288 k-points) on 16 vCPUs (AMD EPYC).", "r²SCAN single point (8 atoms, 540 k-points): 17 s on 16 vCPUs (AMD EPYC).", "Together these used 16 vCPU-minutes."]}}